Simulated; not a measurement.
{"formula": "Ca3As4", "space_group": "Fdd2", "property": "surface energy and band edges", "of": {"face": "(1 0 1)", "terminations": ["As, with As at 0.24 Å and Ca at 0.49 Å beneath it as cut", "As, with As at 0.18 Å and 2 Ca at 0.40 Å beneath it as cut"]}, "method": {"name": "r²SCAN+rVV10 on a slab, with HSE06 for the band edges that are marked so", "program": "dft", "known_error": "In our tests on ten faces, ionisation energies were on average 0.4 eV off in HSE06 and 0.8 in r²SCAN, and up to 1.1 and 1.7 too low (MgO), and seven faces' affinities 0.3 and 0.4 eV off on average, and up to 0.9 and 1.2; the surface energy is untested."}, "notes": ["The band edges given are the crystal's own.", "Broken As–As bonds may be left dangling, and a face that rebonds can have a far lower energy and other band edges.", "The surface stress is rough: in our test on one face of a metal, it went from 0.8 to 1.9 N/m with the mesh and the thickness.", "The cut breaks 18.5 Ca–As (3.00 to 3.14 Å) and 1.5 As–As (2.46 Å) bonds per nm², for the two new faces together.", "The slab's two sides differ, so its energy and stress are their means, and any pair of numbers is in the order of the terminations.", "The slab is bare and stoichiometric. A learned potential (PET-OMat) chose its cut and starting positions, from which r²SCAN+rVV10 relaxed it, with its middle held. A reconstruction may have been missed."], "caution": "Some of these results are doubtful; see the notes after them.", "structure": {"cell": {"a": 14.242, "b": 16.889, "c": 5.686}, "sites": [["Ca", "8a", 0, 0, 0], ["Ca", "16b", 0.0045, 0.1669, 0.4563], ["As", "16b", 0.0831, 0.3312, 0.4636], ["As", "16b", 0.0889, 0.4949, 0.0034]], "relaxed_in": "r²SCAN+rVV10", "starting_structure": "a calculated one, made by putting other elements into a structure from the Materials Project or the Crystallography Open Database and relaxing it with the learned potential PET-OMat", "slab": {"atoms": 84, "thickness_A": 15.8, "surface_cell": {"a": 7.67, "b": 16.89, "gamma": 90.0}}}, "values": {"mean_surface_energy_J_per_m2": 0.78, "ionisation_energy_eV": [4.3, 4.04], "electron_affinity_eV": [3.63, 3.36], "ionisation_energy_hse06_eV": [4.4, 4.11], "electron_affinity_hse06_eV": [3.42, 3.13], "work_function_eV": [4.13, 3.87], "mean_tensile_surface_stress_averaged_over_directions_N_per_m": 0.4, "outer_atoms_move_out_from_slab_middle_A": [{"As": 0.12}, {"As": -0.05}]}, "ground_state": {"method": "r²SCAN+rVV10", "program": "dft", "energy_above_hull_meV_per_atom": 3, "magnetic_order": "none"}, "notes_on_the_results": {"notes": ["Relaxing forms new As–As bonds of 2.57 Å in place of severed ones.", "The slab has next to no gap, because its faces have states of their own or charge passes between them. Moments or a larger reconstruction could open a gap and lower the energy.", "HSE06 was run on a mesh that is coarse for a slab with no gap, so its band edges are less sure.", "Another cut of this face, which the learned potential puts about as low or lower, wasn't calculated to the end or failed a check.", "The remaining notes are on the crystal's structure and ground state.", "At its size, the gap in r²SCAN+rVV10 is typically 20 to 40% too narrow, by our tests, and can be under half the real one."]}, "run_times": {"this_property": ["The learned potential PET-OMat, first guess at the structure, which DFT may not use (14 atoms): 9 s on 4 vCPUs (AMD EPYC).", "The learned potential PET-OMat, screening and relaxations of candidate slabs, 3 runs (at most 128 atoms): from 85 s (1 face) to 6.9 min (16 faces) on 16 vCPUs (Intel Xeon), summing to 9.9 min.", "r²SCAN+rVV10 relaxation in a fixed cell, 10 runs (cell with vacuum): from 30 s (28 atoms, 12 k-points, 6 steps) to 7.0 min (84 atoms, 15 k-points, 12 steps) on 16 vCPUs (AMD EPYC), summing to 27 min.", "r²SCAN+rVV10 single point, 19 runs: from 19 s (14 atoms, 130 k-points) to 5.8 min (84 atoms, 30 k-points, cell with vacuum) on 16 vCPUs (AMD EPYC), summing to 47 min.", "r²SCAN+rVV10 single point (14 atoms, 100 k-points): 31 s on 4 vCPUs (AMD EPYC).", "r²SCAN+rVV10 single point with band energies, 3 runs (84 atoms, cell with vacuum): from 6.3 min (30 k-points, bands at 13 k-points) to 8.5 min (30 k-points, bands at 14 k-points) on 16 vCPUs (AMD EPYC), summing to 22 min.", "r²SCAN+rVV10 single point with band energies (14 atoms, 75 k-points, bands at 1 k-point): 15 s on 4 vCPUs (AMD EPYC).", "HSE06 single point with band energies (14 atoms, 75 k-points, bands at 4 k-points): 71 s on 16 vCPUs (AMD EPYC).", "HSE06 single point, 3 runs (56 atoms, cell with vacuum): from 7.3 min (4 k-points) to 9.6 min (6 k-points) on 16 vCPUs, summing to 24 min.", "Together these used 35 vCPU-hours.", "These runs were for 5 cuts of its faces together."]}}